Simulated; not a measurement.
{"defect": "a vacancy of O", "passivant": "H and OH", "place": "0.9 Å into the amorphous SiO₂ from interface 1, the Si face, (0001), of 4H-SiC under nitrided SiO₂", "stack": "nitrided SiO₂ on the polar faces of 4H-SiC", "series": ["the passivants of one O vacancy (at O268, a vacancy of O) in a stack of nitrided SiO₂ on the polar faces of 4H-SiC, by the passivant"], "model": "The clean cell has 283 atoms and is 11.1 × 11.1 Å in the plane. It repeats 15 Å of 4H-SiC and 12 Å of amorphous SiO₂, with no vacuum. In the plane the 4H-SiC has r²SCAN's lattice constant (a = 3.078 Å). The film is one small, fully bonded network of about 2.3 g/cm³, which stands in for the glass. It has five N atoms near interface 1, but its band edges and permittivity are taken as the pure oxide's. Interface 1 has six Si–O and five Si–N bonds to the film, with one C adatom on three Si. Interface 2 has three C–Si and three C–O bonds to the film, with eight threefold N atoms in place of C. The cell is one of 48 networks that were annealed by switching bonds under a model of springs, with three H atoms on chosen sorts of site. The learned potential PET-MAD relaxed the lowest, and r²SCAN chose among eight for a low energy, a clean gap, a small field in the channel and a usual density. The cell was aged until 47 anneals and pushes with PET-MAD proposed nothing that r²SCAN put 0.01 eV lower. r²SCAN then relaxed its atoms and its period. A real interface has many local structures, and this is only one.", "method": "Plane-wave PAW DFT in our DFT code, with waves that fade out about a cutoff of 510 eV and end at 561, the one k-point (¼, ¼, ¼) and 0.01 eV of Gaussian smearing. The meta-GGA r²SCAN and the screened hybrid HSE06 each relaxed all the atoms, at a fixed lattice. The learned potential PET-MAD, which knows no charge, relaxed 48 starts of the bare defect and 62 with the passivant, and proposed their forms. Rough neutral single points, and then the relaxed states' orbitals, suggested which charges could be stable with the Fermi level between about -1.6 and 4.7 eV on HSE06's scale below. No charge past ±4 was tried, nor past ±2 in a cell that differs from the clean one only by an O atom or an added H. r²SCAN relaxed the likeliest forms, and any that were built by rule, with the charge +2, +1 or 0 when bare and +2, +1 or 0 with the passivant. In each charge that the bare defect or the passivated one held, it also relaxed any new form among the lowest two that another learned potential found from those forms and 32 or more distortions. For the bare and the passivated defect that search had two rounds, whose starts and forms are counted together, repeats included. The second had more and other distortions, and handed up to twice as many forms to r²SCAN. HSE06 relaxed the lowest of them, and further starts. Each charge's lowest state was then solved again with a free spin and a search for lower electronic states. A charge counts only if it stays at the defect, and its periodic images are removed by this study's own solution of Komsa and Pasquarello's model for layered dielectrics. The single points are only of the charges that HSE06 holds. So small a cell can't show a shallow level. A layer's band edges are calculated apart, in the same functional on a k-mesh, and lined up by the potential at its inner atoms. They are the bulk material's, and lack a thin layer's confinement, though a monolayer's are those of the lone sheet. A crystal's have r²SCAN's shift from spin–orbit coupling, which nothing else has, and a glass's lie in the tails of its bands. No energy has vibrations or temperature.", "known_errors": "Against 10 measured activation energies of H₂'s reaction with dangling bonds and of the H's loss, with zero-point terms, HSE06 was 0.35 eV off on average (16% of their size). That missed our marks, but beat predicting no change between like cases. The others' mean misses were: HISS 0.36 eV (17%), r²SCAN 0.39 eV (18%). At the Si and Ge of a channel, its barriers counted from H₂ in the gas were on average 0.33 eV too low (21%), and its energies to free an H atom 0.48 eV too high (18%). Some of the measured barriers count from H₂ dissolved in the oxide, which could move that first error by 0.1 eV (6%) either way. Those are all in Si, SiGe, SiC or SiO₂, and no other material's, passivant's or step's energy was checked. r²SCAN's anharmonic X–H stretches were on average 2.6% from 12 measured ones, some of them on free surfaces. That failed our check, as it did no better between like cases than predicting no change. Against 10 measured levels of dangling bonds at Si and SiC under SiO₂, HSE06 was 0.58 eV off on average (28% of the gap). That failed our check, as it did no better between like cases than predicting no change. On Si its +1/0 levels were on average 0.31 eV too low (28%), and its 0/−1 levels 0.13 eV too high (12%). On SiC those of a C adatom over a second-layer C, which may not be the measured centre, were 2.01 eV too high (62%). On the hollow site, which was tried afterwards, its +1/0 level was 0.43 eV too low (13%), and its 0/−1 level 0.92 eV too high (28%). Against 46 measured levels of main-group defects in bulk crystals, placed in the middle of such stacks' channels, HSE06 gave a value for 43, and was 0.13 eV off on average (7% of the gap). That missed our marks, but beat predicting no change between like cases. Against 24 measured levels of transition metals placed likewise, HSE06 was 0.18 eV off on average (13% of the gap). That passed our check. Against 9 measured levels in insulators, which are less surely assigned, HSE06 gave a value for 7, and was 0.54 eV off on average (8% of the insulator's calculated gap), mostly too low. That missed our marks, but beat predicting no change between like cases. Against 36 measured valence offsets at insulators, HSE06 was 0.73 eV off on average (36% of their size), mostly too low. That missed our marks, but beat predicting no change between like cases. HSE06's isotropic hyperfine couplings were a median of 22% from 9 measured ones. That missed our marks, but beat predicting no change between like cases. A 4×4 k-mesh moved r²SCAN's formation energies of seven defects by up to 0.03 eV (about 1%) in a stack on Si that is 12 Å wide, and a Si vacancy's by 0.18 eV (about 5%) in one of 11 Å. The search for forms had one round unless the method says two, and it can miss a lower one, above all in a glass. After one round, a harder search put some charge over 0.1 eV lower in r²SCAN in 18 of 70 random defects, by 0.55 eV on average (19% of those formation energies) and up to 1.3. After two, a third round did so in 8 of 50 others, by 0.47 eV on average (23% of those formation energies) and up to 1.0. A state with fewer than two unpaired electrons had our DFT code's light search for lower electronic states, and its standard one lowered none of 180 such states. In 139 defects, VASP's r²SCAN levels on the same structures differed by 0.02 eV on average (0.8% of the first layer's HSE06 gap). In 73 cases drawn at random, a wider search from another seed found a passivated form over 0.1 eV lower in r²SCAN for 21, by up to 3.44 eV (74% of its binding energy). In 69 cases, VASP's r²SCAN binding energy on the same structures differed by 0.03 eV on average (0.5%).", "notes": ["In each charge the search preferred forms in which each group stays whole. One with other bonds can be lower.", "Bare: The defect may have further levels in its own layer's wider gap, since a charge whose orbital lies in the bands of 4H-SiC can't be kept on it here.", "With the passivant: In HSE06's charge +1 the defect's rebonding has left Si177 short of a bond, about 3 Å away and 0.8 Å into the 4H-SiC from interface 1, the Si face, (0001), of 4H-SiC under nitrided SiO₂. In charge +1 an unpaired electron is centred there. A carrier on such an atom counts as staying at the defect, but the place given and the model of the images don't follow it there. ", "With the passivant: In HSE06's charge +1 one of the stack's own H atoms has left its bond (Si177–H183) to form H₂, which makes another defect. Its energy and levels include that reaction.", "With the passivant: The defect may have further levels in its own layer's wider gap, since a charge whose orbital lies in the bands of 4H-SiC can't be kept on it here.", "With the passivant: At a level outside the gap of 4H-SiC, one of the two charges would in time give its carrier to those bands. It stays at the defect here, since this thin cell's gap is wider or its own atoms hold it."], "conventions": "Edges, levels and orbitals count from each functional's own valence edge of 4H-SiC, where that layer comes nearest to the bare defect. A built-in field makes that edge vary with depth, which moves any energy that changes the charge. A binding energy is what it takes to remove the passivant, and a reaction energy is negative where passivation gives energy off. An energy at an edge or at mid-gap has the Fermi level there in 4H-SiC, and each defect in its lowest held charge. Atoms keep their numbers in the clean stack, added ones follow those, and z runs across the layers. Each near atom is at its periodic image nearest the defect, so a bond may cross the cell's edge. An IAO charge is an atom's charge in our DFT code's intrinsic atomic orbitals.", "band_edges_eV": {"HSE06": {"4H-SiC": {"valence": 0.0, "conduction": 3.13}, "amorphous SiO₂": {"valence": -2.55, "conduction": 4.92}}, "HISS": {"4H-SiC": {"valence": 0.0, "conduction": 3.67}, "amorphous SiO₂": {"valence": -2.93, "conduction": 5.61}}, "TASK": {"4H-SiC": {"valence": 0.0, "conduction": 2.96}, "amorphous SiO₂": {"valence": -2.39, "conduction": 6.11}}, "r²SCAN": {"4H-SiC": {"valence": 0.0, "conduction": 2.6}, "amorphous SiO₂": {"valence": -2.12, "conduction": 4.25}}, "G₀W₀ from HSE06, in the bulk crystal, on HSE06's scale, with no like correction to the defect's levels": {"known_error": "G₀W₀'s edges aren't shown to be better than the hybrids'. It has no vertex terms or vibrations, its gap of Si is 1.41 eV, or 26% over the 1.12 measured at room temperature, and a start from r²SCAN made seven crystals' gaps 6 to 15% narrower.", "4H-SiC": {"valence": -0.68, "conduction": 3.01}}}, "binding_energy_eV": {"against a free H atom and a free OH radical": {"with both in charge +2": {"HSE06": 8.78, "HISS": 8.99, "r²SCAN": 8.9}, "with both in charge +1": {"HSE06": 6.78, "HISS": 7.0, "r²SCAN": 7.03}, "with both in charge 0": {"HSE06": 7.07, "HISS": 7.35, "r²SCAN": 7.44}, "at the valence edge": {"HSE06": 8.78, "HISS": 8.99, "r²SCAN": 8.65}, "at mid-gap": {"HSE06": 7.07, "HISS": 7.35, "r²SCAN": 7.44}, "at the conduction edge": {"HSE06": 7.07, "HISS": 7.35, "r²SCAN": 7.44}}}, "reaction_energy_at_mid-gap_eV": {"exchanging atoms with H₂ molecules and O₂ molecules": {"HSE06": -4.42, "HISS": -4.86, "r²SCAN": -4.66}, "from H₂O": {"HSE06": -1.8, "HISS": -2.1, "r²SCAN": -2.17}}, "effect on the gap of 4H-SiC": {"bare, it has a deep level in the gap; with the passivant, it has a deep level in the gap": ["HSE06", "HISS"], "bare, it is neutral across the gap; with the passivant, it has a deep level in the gap": ["TASK", "r²SCAN"]}, "lowest_held_charges_as_the_Fermi_level_rises_through_that_gap": {"bare": {"HSE06": ["+2", "0"], "HISS": ["+2", "0"], "TASK": ["0"], "r²SCAN": ["0"]}, "passivated": {"HSE06": ["+2", "0"], "HISS": ["+2", "0"], "TASK": ["+2", "0"], "r²SCAN": ["+2", "0"]}}, "charge_transition_levels_eV": {"bare": {"+2/+1, which are never the lowest together in HSE06": {"HSE06": 0.46, "HISS": 0.8, "TASK": -0.06, "r²SCAN": 0.01}, "+2/0": {"HSE06": 0.25, "HISS": 0.57, "TASK": -0.24, "r²SCAN": -0.13}, "+1/0, which are never the lowest together in HSE06": {"HSE06": 0.03, "HISS": 0.34, "TASK": -0.41, "r²SCAN": -0.26}}, "passivated": {"+2/+1, which are never the lowest together in HSE06": {"HSE06": 2.46, "HISS": 2.79, "TASK": 1.71, "r²SCAN": 1.88}, "+2/0": {"HSE06": 1.1, "HISS": 1.39, "TASK": 0.47, "r²SCAN": 0.6}, "+1/0, which are never the lowest together in HSE06": {"HSE06": -0.26, "HISS": -0.01, "TASK": -0.77, "r²SCAN": -0.67}}}, "agreement_of_the_functionals": {"spread_of_the_binding_energy_at_mid-gap": "0.37 eV, or 5% of HSE06's binding energy", "all_give_the_reaction_with_the_elements_one_sign": true}, "bare_at_mid-gap_in_HSE06": [{"charge": "0", "net_spin_moment_mu_B": 0, "atoms": [{"atom": "Si199", "bonds_angstrom": {"O266": 1.612, "O251": 1.662, "N188": 1.749, "Si175": 2.449}, "bond_angles_degrees": [94.5, 98.9, 103.6, 109.7, 111.4, 136.8], "iao_charge": 1.33, "iao_charge_in_the_clean_stack": 1.74}, {"atom": "Si175", "bonds_angstrom": {"C159": 1.891, "C160": 1.903, "C157": 1.904, "Si199": 2.449}, "bond_angles_degrees": [92.0, 95.1, 103.2, 108.6, 112.3, 144.2], "iao_charge": 0.7, "iao_charge_in_the_clean_stack": 1.27}], "distances_across_the_defect_angstrom": {"Si199–Si175": 2.45}, "new_bonds_angstrom": {"Si175–Si199": 2.45}, "largest_move_of_a_host_atom_angstrom": {"within 5 Å": 0.31, "beyond": 0.21}, "included_correction_for_periodic_images_eV": 0.0}], "passivated_in_HSE06": [{"charge": "+2", "net_spin_moment_mu_B": 0, "atoms": [{"atom": "H284", "bonds_angstrom": {"N186": 1.029}, "iao_charge": 0.33}, {"atom": "O285", "bonds_angstrom": {"H286": 0.976, "Si199": 1.772, "Si175": 1.806}, "bond_angles_degrees": [110.1, 111.3, 115.9], "iao_charge": -0.73}, {"atom": "H286", "bonds_angstrom": {"O285": 0.976}, "iao_charge": 0.43}, {"atom": "Si199", "bonds_angstrom": {"O266": 1.565, "O251": 1.619, "N188": 1.69, "O285": 1.772}, "bond_angles_degrees": [100.9, 101.8, 105.8, 111.4, 115.0, 119.4], "iao_charge": 1.74, "iao_charge_in_the_clean_stack": 1.74}, {"atom": "Si175", "bonds_angstrom": {"O285": 1.806, "C160": 1.827, "C159": 1.837, "C157": 1.854}, "bond_angles_degrees": [101.9, 103.3, 109.6, 109.6, 115.4, 115.9], "iao_charge": 1.22, "iao_charge_in_the_clean_stack": 1.27}], "distances_across_the_defect_angstrom": {"Si199–Si175": 3.03}, "new_bonds_angstrom": {"Si175–O285": 1.81, "N186–H284": 1.03, "Si199–O285": 1.77, "O285–H286": 0.98}, "largest_move_of_a_host_atom_angstrom": {"within 5 Å": 0.16, "beyond": 0.05}, "included_correction_for_periodic_images_eV": 0.51}, {"charge": "+1", "net_spin_moment_mu_B": 1, "atoms": [{"atom": "H284", "bonds_angstrom": {"H183": 0.744}, "iao_charge": 0.0}, {"atom": "O285", "bonds_angstrom": {"H286": 0.973, "Si199": 1.78, "Si175": 1.801}, "bond_angles_degrees": [112.9, 113.8, 115.4], "iao_charge": -0.73}, {"atom": "H286", "bonds_angstrom": {"O285": 0.973}, "iao_charge": 0.44}, {"atom": "Si199", "bonds_angstrom": {"O266": 1.569, "O251": 1.609, "N188": 1.693, "O285": 1.78}, "bond_angles_degrees": [98.7, 101.9, 105.7, 110.7, 116.3, 120.5], "iao_charge": 1.73, "iao_charge_in_the_clean_stack": 1.74}, {"atom": "Si175", "bonds_angstrom": {"O285": 1.801, "C160": 1.826, "C159": 1.838, "C157": 1.858}, "bond_angles_degrees": [102.5, 103.6, 109.4, 109.6, 115.1, 115.6], "iao_charge": 1.22, "iao_charge_in_the_clean_stack": 1.27}, {"atom": "Si177", "bonds_angstrom": {"C163": 1.891, "C161": 1.895, "C164": 1.906}, "bond_angles_degrees": [109.4, 111.3, 112.0], "iao_charge": 0.74, "iao_charge_in_the_clean_stack": 0.9}, {"atom": "H183", "bonds_angstrom": {"H284": 0.744}, "iao_charge": 0.01, "iao_charge_in_the_clean_stack": -0.11}], "distances_across_the_defect_angstrom": {"Si199–Si175": 3.03}, "new_bonds_angstrom": {"Si175–O285": 1.8, "H183–H284": 0.74, "Si199–O285": 1.78, "O285–H286": 0.97}, "broken_bonds_angstrom": {"Si177–H183": 3.07}, "largest_move_of_a_host_atom_angstrom": {"within 5 Å": 1.71, "beyond": 0.03}, "hirshfeld_spins": {"Si177": 0.56}, "hyperfine_couplings_MHz": [{"atom": "Si177", "isotope": "Si-29", "isotropic": -587.7, "principal_values": [-733.0, -515.4, -514.8]}, {"atom": "C161", "isotope": "C-13", "isotropic": 28.0, "principal_values": [22.3, 22.7, 38.9]}, {"atom": "Si146", "isotope": "Si-29", "isotropic": -29.0, "principal_values": [-34.4, -26.7, -25.8]}, {"atom": "Si149", "isotope": "Si-29", "isotropic": -27.5, "principal_values": [-32.5, -25.3, -24.6]}], "localised_orbitals": [{"eV": 0.56, "spin": "up", "filling": 1.0, "share_on_the_near_atoms": 0.79, "largest_shares": {"Si177": 0.46, "C161": 0.08}}, {"eV": 2.86, "spin": "down", "filling": 0.0, "share_on_the_near_atoms": 0.66, "largest_shares": {"Si177": 0.4}}], "included_correction_for_periodic_images_eV": 0.13}, {"charge": "0", "net_spin_moment_mu_B": 0, "atoms": [{"atom": "H284", "bonds_angstrom": {"Si199": 1.463}, "iao_charge": -0.18}, {"atom": "O285", "bonds_angstrom": {"H286": 0.959, "Si175": 1.635}, "bond_angles_degrees": [117.9], "iao_charge": -0.82}, {"atom": "H286", "bonds_angstrom": {"O285": 0.959}, "iao_charge": 0.4}, {"atom": "Si199", "bonds_angstrom": {"H284": 1.463, "O266": 1.623, "O251": 1.647, "N188": 1.723}, "bond_angles_degrees": [103.7, 105.5, 107.9, 111.5, 113.6, 114.6], "iao_charge": 1.46, "iao_charge_in_the_clean_stack": 1.74}, {"atom": "Si175", "bonds_angstrom": {"O285": 1.635, "C160": 1.862, "C159": 1.867, "C157": 1.896}, "bond_angles_degrees": [105.5, 107.0, 108.4, 111.5, 111.6, 112.6], "iao_charge": 1.27, "iao_charge_in_the_clean_stack": 1.27}], "distances_across_the_defect_angstrom": {"Si199–Si175": 3.79}, "new_bonds_angstrom": {"Si175–O285": 1.64, "Si199–H284": 1.46, "O285–H286": 0.96}, "largest_move_of_a_host_atom_angstrom": {"within 5 Å": 1.13, "beyond": 0.07}, "included_correction_for_periodic_images_eV": 0.0, "near_atoms_angstrom": {"O285": [0.48, 0.93, -0.5], "H286": [-0.18, 1.43, -0.01], "O266": [-0.26, -0.71, 1.69], "Si199": [-0.42, -1.75, 0.45], "O251": [0.93, -1.9, -0.5], "N188": [-1.8, -1.16, -0.4], "Si175": [0.37, 0.92, -2.13], "Si220": [-2.95, -0.03, 0.22], "N187": [-2.59, 1.61, -0.31], "C157": [-1.35, 0.42, -2.74], "C159": [1.68, -0.29, -2.7], "H284": [-0.65, -3.08, 1.0], "Si201": [-0.43, -1.1, 3.24], "Si170": [-2.61, 1.66, -2.08], "C160": [0.86, 2.6, -2.76], "O273": [2.15, -2.86, 1.76], "O232": [-0.07, 3.98, -0.55], "O272": [-1.59, -2.24, 3.39], "Si176": [-0.37, 3.87, -2.17], "H183": [-0.9, -4.33, -0.66], "O226": [0.17, 5.3, 1.66], "Si214": [-2.09, -3.75, 3.74], "O263": [-1.64, -4.9, 2.68]}}], "hydrogen's_vibrations_in_r²SCAN": {"charge": "0", "stretches_with_only_that_bond's_atoms_moving_per_cm": [{"bond": "Si199–H284", "length_angstrom": 1.462, "with_H": {"harmonic": 2335, "anharmonic_fundamental": 2274}, "with_D": {"harmonic": 1680, "anharmonic_fundamental": 1648}}, {"bond": "O285–H286", "length_angstrom": 0.962, "with_H": {"harmonic": 3797, "anharmonic_fundamental": 3622}, "with_D": {"harmonic": 2765, "anharmonic_fundamental": 2671}}]}, "higher_forms_with_the_passivant": {"charge +2": {"r²SCAN": [{"eV_higher": 0.1, "net_spin_moment_mu_B": 0, "new_bonds_angstrom": {"Si175–O285": 1.84, "N188–H284": 1.03, "Si199–O285": 1.72, "O285–H286": 0.98}}, {"eV_higher": 0.93, "net_spin_moment_mu_B": 0, "new_bonds_angstrom": {"Si175–O285": 1.8, "H183–H284": 0.77, "Si199–O285": 1.77, "O285–H286": 0.98}, "broken_bonds_angstrom": {"Si177–H183": 2.14}}]}, "charge 0": {"r²SCAN": [{"eV_higher": 0.08, "net_spin_moment_mu_B": 0, "new_bonds_angstrom": {"Si175–O285": 1.64, "Si199–H284": 1.46, "O285–H286": 0.96}}, {"eV_higher": 0.12, "net_spin_moment_mu_B": 0, "new_bonds_angstrom": {"Si175–H284": 1.48, "Si199–O285": 1.61, "O285–H286": 0.96}}, {"eV_higher": 0.17, "net_spin_moment_mu_B": 0, "new_bonds_angstrom": {"Si175–H284": 1.48, "Si199–O285": 1.61, "O285–H286": 0.96}}, {"eV_higher": 2.63, "net_spin_moment_mu_B": 0, "new_bonds_angstrom": {"Si175–O285": 1.8, "H183–H284": 0.76, "Si199–O285": 1.8, "O285–H286": 0.98}, "broken_bonds_angstrom": {"Si177–H183": 2.6}}]}}, "run_times": ["r²SCAN relaxation in our DFT code, 14 runs (282 to 283 atoms): 42 to 236 s each on 16 vCPUs (AMD EPYC).", "search of the defect's forms with the learned potential PET-MAD, 4 runs (282 to 285 atoms): 400 to 1,047 s each on 16 vCPUs (AMD EPYC, Intel Xeon).", "r²SCAN single point with a search for lower states in our DFT code, 4 runs (282 to 283 atoms): 93 to 158 s each on 16 vCPUs (AMD EPYC).", "r²SCAN rough single points on the proposed forms in our DFT code, 7 runs (282 to 285 atoms): 55 to 119 s each on 16 vCPUs (AMD EPYC, AMD EPYC 9755, Intel Xeon, Intel Xeon 6975P-C).", "relaxations with a learned potential, and not DFT, 9 runs (282 to 285 atoms): 6 to 16 s each on one shared H100.", "HSE06 relaxation in our DFT code, 4 runs (282 to 283 atoms): 179 to 448 s each on 16 vCPUs (AMD EPYC).", "HSE06 single point with a search for lower states in our DFT code, 4 runs (283 to 285 atoms): 31 to 35 s each on one H100.", "HSE06 single point with a search for lower states in our DFT code, 3 runs (282 atoms): 439 to 588 s each on 32 vCPUs (AMD EPYC).", "HISS single point with a search for lower states in our DFT code, 4 runs (282 to 283 atoms): 47 to 61 s each on one H200.", "TASK single point with a search for lower states in our DFT code, 4 runs (282 to 283 atoms): 86 to 138 s each on 16 vCPUs (AMD EPYC).", "r²SCAN relaxation in our DFT code, 15 runs (285 atoms): 11 to 23 s each on one H100.", "r²SCAN single point with a search for lower states in our DFT code, 3 runs (285 atoms): 11 to 15 s each on one H100.", "HSE06 relaxation in our DFT code, 3 runs (285 atoms): 13 to 31 s each on one H100.", "HISS single point with a search for lower states in our DFT code, 3 runs (285 atoms): 46 to 54 s each on one H100.", "TASK single point with a search for lower states in our DFT code, 3 runs (285 atoms): 11 to 14 s each on one H100.", "r²SCAN displacements of hydrogen in our DFT code (285 atoms): 663 s on 16 vCPUs (AMD EPYC 9755)."]}